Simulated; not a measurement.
{"formula": "Cu2ZnSnS4", "space_group": "Pmn2_1", "property": "doping limits", "method": {"name": "r²SCAN supercells of the charged native defects, at one k-point, corrected for their size, and set against HSE06's band edges", "program": "VASP 6.6.1, with our DFT code for the band edges and the permittivity, and pydefect 0.10.1 for the correction", "known_error": "Where two crystals' limits differed by 0.75 eV or more, the one with the lower value had reached the higher measured carrier density in 26 of 26 p-type pairs, mostly against three oxides, and 36 of 47 n-type ones, and in wide gaps the limits can be too hopeful by 0.7 eV or more."}, "notes": ["The limits are from vacancies of Cu, Zn, Sn and S; interstitial Cu, Zn, Sn and S; the antisites S on Cu, S on Zn, S on Sn, Cu on S, Zn on S, Zn on Cu, Sn on Cu, Sn on Zn, Cu on Zn, Cu on Sn, Zn on Sn and Sn on S. Net charges are in brackets, with any spin. With its electrons paired, each is taken at its usual charges, or, if it has none, at growing charges of both signs, up to one that is too great for it, and beyond 4 only as far as its ions' full charges lead. Unpaired electrons are tried where one of those states has a level for them. A listed state needn't be the defect's stable one anywhere in the gap, and at a high charge may include carriers that the host traps beside it. The supercell has 64 atoms, and its images lie 11.9 Å apart. There, at one mean-value k-point, away from Γ, VASP relaxed 101 defect structures with PBEsol, and then, with r²SCAN, each defect's best at each charge that it held. A relaxation stops, often at its first step in the second functional, once it is predicted to gain under 4 meV more in the first or 8 meV in the second, and that gain is counted. One that runs out of steps may have up to 50 meV left. The size correction (after Kumagai and Oba) uses a static permittivity of 9.9 to 11.2 by axis, from our DFT code's perturbation theory with r²SCAN. That functional gives this crystal a direct gap of only 0.39 eV, so the permittivity is a rough one, from a coarse k-mesh that avoids the points of high symmetry.", "A limit is the Fermi level at which the first of these native defects costs nothing, and says nothing of whether a dopant dissolves or is shallow.", "The remaining notes are on the crystal's structure and ground state.", "A real form can lie above another if it is made at high pressure or temperature. DFT can also misrank two forms, as r²SCAN puts rutile above anatase, and hcp Co above bcc.", "r²SCAN puts Cu's and Ag's filled d levels too high, so such a compound's gap is typically 0.6 to 1.1 eV too narrow, and can close."], "caution": "The crystal's structure or ground state is in some doubt; see the notes after the results.", "values": {"host_band_gap_eV": 1.22, "p_type_limit_above_valence_band_eV": 0.16, "n_type_limit_below_conduction_band_eV": 0.44, "growth_for_these_limits": "the best for each doping"}, "structure": {"cell": {"a": 7.607, "b": 6.615, "c": 6.304}, "sites": [["Cu", "4b", 0.2508, 0.1683, 0], ["Zn", "2a", 0, 0.3341, 0.4953], ["Sn", "2a", 0, 0.664, 0.9957], ["S", "2a", 0, 0.3177, 0.867], ["S", "2a", 0, 0.671, 0.383], ["S", "4b", 0.2432, 0.1554, 0.3628]], "relaxed_in": "r²SCAN", "starting_structure": "a calculated one from the Materials Project"}, "ground_state": {"method": "r²SCAN", "program": "our DFT code", "energy_above_hull_meV_per_atom": 10, "magnetic_order": "none"}, "notes_on_the_results": {"notes": ["Aligned by the mean electrostatic potential, HSE06's valence-band top lies 0.68 eV below r²SCAN's, and its conduction-band bottom 0.13 eV above r²SCAN's, whose gap is 0.41 eV with the supercell's settings. These values leave out spin–orbit coupling, which hardly changes the ground state's gap. The chemical potentials are bounded by the crystal's competing phases, calculated in our DFT code with r²SCAN at 0 K. Any lower form of its own formula is ignored. These energies put the crystal 10 meV per atom above its competing phases of other formulas, which is within the functional's error, so it is taken as level with them, which narrows the chemical potentials' range or fixes them.", "p-type limit: 0.16 eV, counted from the valence-band top into the gap. With the Fermi level there, Zn on Cu (+) costs nothing. By HSE06's edges that is too near the edge to tell whether p-type doping is hindered. This is with chemical potentials, counted from the elements at 0 K, of −0.33 eV for Cu, −1.46 eV for Zn, −0.47 eV for Sn and −0.50 eV for S, in equilibrium with solid SnS from the Materials Project, solid ZnS from the Materials Project, solid Cu₃SnS₄ from Alexandria and solid Sn₂S₃ from the Materials Project. The limit depends on how stable solid Cu₃SnS₄ really is, for which only a predicted structure was used.", "In that growth, with the Fermi level at the valence-band top, the formation energies, in the order in which the donors would pin it, are −0.16 eV for Zn on Cu (+), 0.10 eV for Sn on Zn (2+), 1.17 eV for Sn on Cu (3+), 1.12 eV for Sn on Cu (2+, spin 1/2), 0.58 eV for Sn on Zn (+, spin 1/2), 1.72 eV for interstitial Zn (2+), 1.03 eV for interstitial Cu (+), 2.30 eV for interstitial Sn (2+), 1.23 eV for Sn on Cu (+), 1.92 eV for Cu on S (+), 3.90 eV for Zn on S (2+), 2.70 eV for S on Cu (+), 2.94 eV for interstitial Sn (+, spin 1/2) and 3.55 eV for Zn on S (+, spin 1/2). Where a defect costs more at a greater charge, by these energies it never takes that charge with the Fermi level in the gap. Zn on Cu (+) has 4 S at 2.36 Å, where Cu had 4 S at 2.30 Å.", "n-type limit: 0.44 eV, counted from the conduction-band bottom into the gap. With the Fermi level there, Cu on Zn (−) costs nothing. This is in the same growth.", "In that growth, with the Fermi level at the conduction-band bottom, the formation energies, in the order in which the acceptors would pin it, are −0.44 eV for Cu on Zn (−), −0.16 eV for the Cu vacancy (−), 0.04 eV for the Zn vacancy (2−), 0.19 eV for Zn on Sn (2−), 0.77 eV for Cu on Sn (2−, spin 1/2), 1.42 eV for Cu on Sn (3−), 3.60 eV for the Sn vacancy (4−), 2.81 eV for Cu on S (3−), 2.83 eV for the Sn vacancy (3−, spin 1/2), 1.01 eV for Zn on Sn (−, spin 1/2), 2.50 eV for the S vacancy (2−), 5.45 eV for Zn on S (4−), 3.28 eV for Sn on S (2−), 3.44 eV for interstitial S (2−), 1.93 eV for the S vacancy (−, spin 1/2), 4.37 eV for Zn on S (2−), 2.29 eV for Cu on S (−), 2.98 eV for interstitial S (−, spin 1/2) and 3.84 eV for Zn on S (−, spin 1/2). Where a defect costs more at a greater charge, by these energies it never takes that charge with the Fermi level in the gap. Cu on Zn (−) has 4 S at 2.29 Å, where Zn had 4 S at 2.35 Å.", "The S vacancy (2+), the S vacancy (+), interstitial Sn (4+), interstitial Sn (3+), S on Cu (3+), S on Cu (2+), S on Zn (4+), S on Zn (2+), S on Zn (3+), S on Zn (+), S on Sn (2+), S on Sn (+), Cu on S (3+), Cu on S (2+), Zn on S (4+) and Zn on S (3+) are left out, since each doesn't hold that charge here, and takes electrons from the valence band or from distant atoms. Sn on S (−) is left out, since it doesn't hold that charge here, and gives electrons to the conduction band or to distant atoms. Whether a defect holds a charge was tested only in PBEsol or r²SCAN, so a state that is left out might be held with the Fermi level between r²SCAN's band edge and HSE06's. The p-type limit lies beyond r²SCAN's own band edge, so such a state could pin the Fermi level sooner. A hole or an electron in a wide orbital that is made of a band's own states is taken to move with that band's edge from r²SCAN to HSE06. The formation energies above include that change, which is 1.35 eV for Zn on S (2+), 0.68 eV for Zn on S (+, spin 1/2), 0.27 eV for the S vacancy (2−), 0.13 eV for the S vacancy (−, spin 1/2), 0.27 eV for Zn on S (2−), 0.13 eV for Zn on S (−, spin 1/2) and 0.68 eV for Zn on Sn (−, spin 1/2).", "The remaining notes are on the crystal's structure and ground state.", "Another structure of this formula, a measured one (COD 4328658) in space group I-4, lies 8 meV per atom below the crystal."]}, "run_times": {"this_property": ["Our DFT code, r²SCAN single point (16 atoms, 36 k-points): 27 s on 4 vCPUs (Intel Xeon).", "Our DFT code, HSE06 single point (16 atoms, 54 k-points): 2.9 min on 16 vCPUs (AMD EPYC).", "Our DFT code, r²SCAN single point with band energies (16 atoms, 64 k-points, bands at 4 k-points): 48 s on 4 vCPUs (Intel Xeon).", "Our DFT code, r²SCAN DFPT permittivity and Born charges with their ground state (16 atoms, 36 k-points): 5.3 min on 16 vCPUs (AMD EPYC).", "Our DFT code, r²SCAN DFPT Γ-point phonons with their ground state (16 atoms, 36 k-points): 75 min on 16 vCPUs (AMD EPYC).", "pydefect, finite-size charge corrections, 134 runs: 2 to 3 s each on 4 vCPUs, summing to 5.1 min.", "Its runs, timed or not, include those on the perfect crystal, and any on an element, but not those behind its hull of competing phases."]}}